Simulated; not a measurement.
{"formula": "In2V2O7", "space_group": "Cm", "property": "phonon spectrum", "method": {"name": "harmonic phonons by finite displacements in r²SCAN+U", "program": "Our DFT code for the forces and phonopy 4.13 for the interpolation, with our own scripts for the force constants and sums", "known_error": "In our tests of r²SCAN, 11 of 136 crystals with a measured structure had an imaginary mode, and in 7 crystals whose lowest mode was at 20i to 73i cm⁻¹, VASP's lay within 9 cm⁻¹ of it."}, "notes": ["The force constants are from frozen waves at 6 distinct wavevectors, on a superlattice that is at least 10 Å across.", "The LO–TO splitting is from Born charges and ε∞ found by perturbation theory in our DFT code with PBEsol+U, on the crystal as relaxed in PBEsol+U, with a U of 2.4 eV on V, so the longitudinal modes and the highest frequency are less sure than the rest.", "The optical frequencies at Γ are without the shift of the longitudinal modes.", "The zone's boundary is listed only where a wave doubles the cell.", "The dispersion's lines are in the reciprocal axes of the conventional cell, and run from Γ up to the wave that doubles the primitive cell. A point with * is interpolated, which is least sure for the lowest branches, and can make a real mode imaginary. At ζ = 0 the longitudinal modes have their shift for that direction.", "A negative frequency is an imaginary one.", "Wavevectors q are in the reciprocal axes of the conventional cell. After ≡ comes the shortest equivalent one.", "The remaining notes are on the crystal's structure and ground state.", "The crystal's structure is within 0.1 Å of space group C2/m.", "r²SCAN+U can choose the wrong magnetic order, or give one to a crystal that really has none.", "A U can give moments to a compound with one d electron that really has none, as it does the metal SrVO₃, and VO₂, whose ions really pair.", "With a U, an order of the d orbitals can distort a crystal far more than it really does."], "caution": "Some of these results are doubtful; see the notes after them.", "values": {"has_imaginary_modes": true, "most_imaginary_frequency_cm-1": -77, "most_imaginary_at": "q = (1/2, 1/2, 1/2)", "highest_frequency_cm-1": 827, "optical_frequencies_at_gamma_cm-1": [121, 124, 131, 158, 178, 180, 186, 203, 232, 254, 268, 314, 327, 329, 339, 356, 361, 372, 381, 397, 425, 473, 482, 489, 597, 617, 680, 712, 745, 791], "highest_longitudinal_frequency_at_gamma_cm-1": 796, "frequencies_at_zone_boundary_cm-1": {"q = (1/2, 1/2, 1/2)": [-77, -23, 96, 101, 113, 140, 149, 153, 179, 198, 216, 240, 248, 271, 296, 297, 306, 339, 375, 385, 392, 396, 432, 468, 488, 501, 513, 590, 656, 674, 744, 758, 792], "q = (1/2, 1/2, 0)": [-32, 61, 87, 100, 123, 146, 147, 166, 182, 193, 220, 240, 247, 270, 284, 294, 306, 326, 366, 388, 400, 415, 433, 464, 491, 492, 537, 624, 681, 693, 705, 761, 777], "q = (1, 0, 1/2) ≡ (0, 1, 1/2)": [40, 76, 78, 124, 131, 142, 143, 159, 180, 203, 234, 237, 270, 277, 319, 329, 333, 345, 363, 372, 401, 409, 418, 428, 477, 510, 526, 602, 621, 644, 723, 791, 803], "q = (0, 0, 1/2)": [81, 89, 97, 113, 125, 136, 149, 172, 202, 223, 230, 260, 262, 274, 275, 296, 323, 341, 356, 373, 374, 409, 447, 475, 487, 490, 501, 613, 661, 696, 716, 737, 827], "q = (1, 0, 0) ≡ (0, 1, 0)": [95, 95, 115, 116, 126, 145, 164, 168, 199, 218, 235, 244, 251, 270, 276, 296, 332, 345, 375, 378, 405, 442, 447, 451, 482, 489, 503, 627, 639, 693, 740, 767, 816]}, "dispersion_cm-1": {"(ζ, 0, 0)": {"ζ = 0": [0, 0, 0, 121, 124, 155, 161, 178, 182, 186, 203, 232, 254, 268, 314, 327, 329, 339, 361, 369, 372, 393, 425, 473, 482, 489, 542, 617, 627, 683, 714, 745, 791], "ζ = 1/2*": [45, 68, 98, 101, 122, 136, 148, 171, 175, 195, 225, 229, 253, 273, 278, 300, 306, 330, 364, 387, 391, 415, 431, 484, 500, 505, 538, 608, 647, 684, 712, 774, 777], "ζ = 1": [95, 95, 115, 116, 126, 145, 164, 168, 199, 218, 235, 244, 251, 270, 276, 296, 332, 345, 375, 378, 405, 442, 447, 451, 482, 489, 503, 627, 639, 693, 740, 767, 816]}, "(0, ζ, 0)": {"ζ = 0": [0, 0, 0, 122, 125, 131, 158, 180, 186, 202, 203, 232, 254, 268, 315, 327, 329, 339, 356, 363, 381, 397, 414, 473, 481, 489, 520, 597, 680, 712, 744, 791, 796], "ζ = 1/2*": [38, 49, 101, 122, 140, 151, 155, 173, 188, 202, 215, 237, 258, 263, 302, 325, 332, 342, 345, 380, 394, 407, 429, 460, 485, 489, 513, 599, 682, 699, 739, 773, 812], "ζ = 1": [95, 95, 115, 116, 126, 145, 164, 168, 199, 218, 235, 244, 251, 270, 276, 296, 332, 345, 375, 378, 405, 442, 447, 451, 482, 489, 503, 627, 639, 693, 740, 767, 816]}, "(0, 0, ζ)": {"ζ = 0": [0, 0, 0, 121, 124, 132, 158, 178, 181, 186, 203, 242, 268, 286, 314, 327, 329, 339, 361, 372, 372, 381, 399, 425, 476, 482, 492, 617, 676, 699, 745, 766, 792], "ζ = 1/4*": [47, 51, 94, 106, 123, 132, 156, 175, 195, 204, 227, 244, 253, 288, 290, 321, 331, 339, 354, 372, 377, 397, 416, 454, 471, 485, 499, 630, 650, 709, 728, 748, 813], "ζ = 1/2": [81, 89, 97, 113, 125, 136, 149, 172, 202, 223, 230, 260, 262, 274, 275, 296, 323, 341, 356, 373, 374, 409, 447, 475, 487, 490, 501, 613, 661, 696, 716, 737, 827]}}, "density_of_states": {"bin_width_cm-1": 50, "percent_of_modes": [2, 5, 11, 9, 8, 10, 9, 7, 7, 8, 4, 1, 4, 3, 4, 4, 2], "percent_imaginary": 1.1}, "mean_frequency_cm-1": null, "zero_point_energy_meV_per_atom": null, "vibrational_entropy_J_per_K_mol_atoms": null, "isochoric_heat_capacity_J_per_K_mol_atoms": null}, "structure": {"cell": {"a": 6.355, "b": 9.128, "c": 5.142, "beta": 100.13}, "sites": [["In", "4b", 0, 0.187, 0], ["V", "2a", 0.2478, 0, 0.6016], ["V", "2a", 0.7478, 0, 0.397], ["O", "2a", 0.0725, 0, 0.2741], ["O", "2a", 0.5008, 0, 0.5006], ["O", "2a", 0.9277, 0, 0.7229], ["O", "4b", 0.2301, 0.3325, 0.2127], ["O", "4b", 0.2712, 0.1662, 0.7982]], "relaxed_in": "r²SCAN+U (U = 1 eV on V)", "starting_structure": "a calculated one from the Alexandria database"}, "ground_state": {"method": "r²SCAN+U", "program": "our DFT code", "energy_above_hull_meV_per_atom": 26, "magnetic_order": "ferromagnetic", "kind_of_order_is_decided_in_this_method": false}, "notes_on_the_results": {"notes": ["There are imaginary modes at 2 of the 6 wavevectors that were calculated. The lowest calculated mode is 77i cm⁻¹ at q = (1/2, 1/2, 1/2). It has 53% of its kinetic energy on V, 35% on O and 12% on In. So the crystal would distort at 0 K, unless zero-point motion prevents it. Heat can make such a structure stable, which harmonic phonons can't show.", "The sums over the modes don't count as values, since they need every mode to be real. With every imaginary mode, which is 1.1% of all, taken as a real one of the same size, the sums over the zone give a mean frequency of 355 cm⁻¹, a zero-point energy of 65.9 meV per atom, and at 298 K an entropy of 20.4 and a heat capacity of 19.1 J/(K·mol of atoms). The lowest gap in the spectrum runs from 580 to 586 cm⁻¹.", "The forces are those of its calculated ferromagnetic order at 0 K.", "Its d or f orbitals are ordered, and how its modes split depends on which of their states the search found.", "The remaining notes are on the crystal's structure and ground state.", "The crystal's relaxation began in space group C2/m with 11 atoms in the primitive cell, and didn't keep that symmetry.", "The magnetic order is undecided, since the lowest states are too close to rank with confidence.", "The gap depends on the order: in r²SCAN+U and on the same k-points, another state, with opposed spins and no net moment, has a gap that is 0.28 eV wider."]}, "run_times": {"this_property": ["Our DFT code, r²SCAN+U single point, 162 runs (spin-polarised): from 34 s (11 atoms, 360 k-points) to 3.2 min (22 atoms, 180 k-points) on 16 vCPUs, summing to 4.0 h.", "Our DFT code, PBEsol+U single point, 5 runs (11 atoms, spin-polarised): from 5 s (36 k-points, light settings) to 38 s (288 k-points) on 4 vCPUs, summing to 79 s.", "Our DFT code, PBEsol+U search for the lowest filling of the orbitals, 2 runs (11 atoms, 3×3×3 k-mesh, spin-polarised, light settings): 9 to 40 s each on 4 vCPUs (Intel Xeon 6975P-C).", "Our DFT code, PBEsol+U relaxation (11 atoms, 144 k-points, spin-polarised, 8 steps): 25 s on 4 vCPUs (AMD EPYC 9R45).", "Our DFT code, PBEsol+U relaxation (11 atoms, 288 k-points, spin-polarised, 2 steps): 12 s on 16 vCPUs (AMD EPYC).", "Our DFT code, PBEsol+U single point with band energies, 2 runs (11 atoms, 288 k-points, spin-polarised): 32 s (bands at 21 k-points) and 55 s (bands at 243 k-points) on 4 vCPUs (AMD EPYC 9R45).", "Our DFT code, PBEsol+U DFPT permittivity and Born charges with their ground state (11 atoms, 288 k-points, 288-point k-mesh for the field's response in a reduced basis, 1,408-point k-mesh for the sum of the electric susceptibility, spin-polarised): 3.0 min on one H100 GPU.", "phonopy, phonon spectrum and thermal properties from given force constants (11 atoms): 3 s on 4 vCPUs (AMD EPYC).", "phonopy, phonon density of states from given force constants (11 atoms): 3 s on 4 vCPUs (AMD EPYC).", "phonopy, phonon dispersion from given force constants (11 atoms): 2 s on 4 vCPUs (AMD EPYC).", "Together these used 65 vCPU-hours and 3.0 min of an H100."]}}